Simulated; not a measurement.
{"formula": "Ca7IrN6", "space_group": "Ibam", "property": "relaxed structure and formation energy", "method": {"name": "r²SCAN", "program": "dft", "known_error": "On compounds other than oxides and halides in our tests, it missed measured formation enthalpies by 0.06 eV per atom and volumes by 1.6% on average. Its competing phases and elements may have used any of our builds. Put on one zero, their energies agreed within 0.13 meV per atom in nine of ten, but about one magnetic run in fifty ended in another state."}, "notes": ["A learned potential took the relaxation's first steps, and DFT finished it. No distortion of lower symmetry was looked for, except any that an order of spins or orbitals brings, so the crystal may be unstable against one.", "The values with spin–orbit coupling rest on a further run, with no atom moved and the spins started along c. All the others leave it out.", "The hull is built from a list of measured and predicted phases of these elements, in the same method. Most of those were relaxed by a learned potential and then loosely by DFT, which in a few left the potential's cell as it was.", "In our tests the cohesive energies of 22 transition metals missed by 0.4 eV per atom on average, and a compound carries its elements' errors in proportion.", "A label such as Ca1 counts that element's sites, in the structure's order.", "The formation energy is relative to fcc Ca, fcc Ir and N₂ molecules.", "Our list of phases has no other structure of this formula, so none was compared.", "Its gap is called direct or indirect in the zone of the magnetic cell, which is twice as large as the crystal's primitive cell and folds its bands.", "With spin–orbit coupling a gap in r²SCAN is usually too narrow, so it needn't be nearer the real one than the gap without.", "The magnetic orders were compared without spin–orbit coupling, which is strong on Ir, and can change which is lowest.", "r²SCAN can choose the wrong magnetic order, or give one to a crystal that really has none."], "caution": "Some of these results are doubtful; see the notes after them.", "values": {"formation_energy_eV_per_atom": -0.794, "energy_above_hull_meV_per_atom": 86, "cohesive_energy_eV_per_atom": 4.4, "band_gap_eV": 0.49, "gap_is_direct": false, "least_direct_gap_eV": 0.5, "density_g_per_cm3": 4.12, "volume_Å3_per_atom": 16.01, "magnetic_order": "antiferromagnetic", "kind_of_order_is_decided_in_this_method": true, "net_moment_μB_per_formula_unit": 0.0, "formation_energy_with_spin_orbit_eV_per_atom": -0.797, "band_gap_with_spin_orbit_eV": 0.37, "dimensions_of_bonding": 3, "is_polar": false, "nearest_neighbours_Å": {"Ir–N": 1.99, "Ca–N": 2.33}, "neighbours": {"Ca1": "4 N at 2.42 Å [CaN₄, with angles of 77, 111 and 149°]", "Ca2": "4 N (1 at 2.40, 1 at 2.43 and 2 at 2.56 Å) [CaN₄, with angles of 90, 102, 111 and 136°]", "Ca3": "5 N at 2.33 to 2.65 Å", "Ir": "4 N at 1.99 Å [IrN₄, with angles of 93, 99 and 142°]", "N1": "6 Ca at 2.40 to 2.65 Å", "N2": "1 Ir at 1.99 Å and 5 Ca at 2.33 to 2.56 Å"}, "shortest_distances_of_other_pairs_Å": {"Ca–Ca": 3.05, "Ca–Ir": 3.05}, "lowest_mixture_of_other_formulas": [{"formula": "Ca3IrN3", "space_group": "Cmcm", "share_of_atoms": 0.5, "formation_energy_eV_per_atom": -0.834, "structure_is_from": "OQMD"}, {"formula": "Ca3N2", "space_group": "Ia-3", "share_of_atoms": 0.357, "formation_energy_eV_per_atom": -0.953, "structure_is_from": "the Materials Project"}, {"formula": "CaN", "space_group": "C2/m", "share_of_atoms": 0.143, "formation_energy_eV_per_atom": -0.856, "structure_is_by_analogy": true}], "energy_above_that_mixture_meV_per_atom": 86}, "structure": {"cell": {"a": 6.366, "b": 11.666, "c": 12.074}, "sites": [["Ca", "4a", 0, 0, 0.25], ["Ca", "8j", 0.2238, 0.0461, 0], ["Ca", "16k", 0.127, 0.2799, 0.1307], ["Ir", "4b", 0.5, 0, 0.25], ["N", "8j", 0.1074, 0.8502, 0], ["N", "16k", 0.203, 0.3828, 0.3032]], "relaxed_in": "r²SCAN", "before_relaxation": {"source": "a calculated one from the Materials Project", "space_group": "Ibam", "cell": {"a": 6.371, "b": 11.772, "c": 12.232}, "sites": [["Ca", "4a", 0, 0, 0.25], ["Ca", "8j", 0.2243, 0.0458, 0], ["Ca", "16k", 0.129, 0.28, 0.1302], ["Ir", "4b", 0.5, 0, 0.25], ["N", "8j", 0.1064, 0.8512, 0], ["N", "16k", 0.1985, 0.3816, 0.3041]]}}, "notes_on_the_results": {"notes": ["Through its 4 N, Ca1 shares edges with 2 Ir, and corners with 16 Ca (Ca–N–Ca 85 to 173°). Through its 4 N, Ca2 shares edges with 3 Ca, and corners with 12 Ca (Ca–N–Ca 85 to 169°) and 2 Ir. Through its 5 N, Ca3 shares edges with 6 Ca and 1 Ir, and corners with 10 Ca (Ca–N–Ca 91 to 173°) and 1 Ir. Through its 4 N, Ir shares edges with 6 Ca, and corners with 8 Ca.", "In its magnetic order, a distortion shifts atoms by up to 0.01 Å, which is averaged out in the structure that is given.", "Spin–orbit coupling changes the gap by at most a third, and on average narrows the direct gaps by under a third of the least one, so the bands are taken not to be inverted by it. Its band edges weren't searched for again with spin–orbit coupling, so its gap with that may be too wide.", "Without a U, the gap in r²SCAN of a compound with moments on an open d shell can be several times too narrow."]}, "run_times": {"relaxation_and_ground_state": ["The learned potential PET-MAD, first guess at the structure, which DFT may not use (28 atoms): 17 s on 4 vCPUs (AMD EPYC).", "r²SCAN single point (28 atoms, 24 k-points, spin-polarised): 29 s on 4 vCPUs (AMD EPYC).", "r²SCAN single point, 14 runs: from 11 s (28 atoms, 96 k-points, light settings) to 50 s (28 atoms, 256 k-points, spin-polarised) on 16 vCPUs (AMD EPYC), summing to 7.3 min.", "r²SCAN relaxation, 2 runs (spin-polarised): 44 s (56 atoms, 30 k-points, 5 steps) and 71 s (28 atoms, 96 k-points, 13 steps) on 16 vCPUs (AMD EPYC).", "r²SCAN single point with band energies, 4 runs (56 atoms, spin-polarised): from 37 s (18 k-points, bands at 13 k-points) to 2.4 min (45 k-points, bands at 74 k-points) on 16 vCPUs (AMD EPYC), summing to 6.0 min.", "r²SCAN+SOC single point with band energies (56 atoms, 18 k-points, bands at 13 k-points): 2.7 min on 16 vCPUs (AMD EPYC).", "Together these used 4.8 vCPU-hours."]}}